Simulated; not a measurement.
{"material": "amorphous Ga₆₆Sn₁₉Si₁₅ oxide", "family": "amorphous oxide semiconductors", "design": {"base": "Ga", "second": "Sn", "second_percent": 19, "third": "Si", "third_percent": 15, "fourth": null, "fourth_percent": 0}, "nominal_atomic_percent": {"Ga": 24.72, "O": 62.55, "Si": 5.62, "Sn": 7.12}, "method": "The learned potential PET-MAD-S 1.6 cooled 6 melts of about 98 atoms (starting temperature 3100 to 3300 K) at 67 to 74 K/ps, with its pressure corrected to DFT's, to 45% of their starting temperature, and then to 300 K in a few ps. r²SCAN+rVV10 then relaxed each glass's atoms and volume at 0 K. Springs kept the hot anions from pairing. So fast a quench leaves more disorder than a real glass has, and the composition may really crystallise or unmix. VASP then calculated the cells in r²SCAN+rVV10 at one k-point, without spin. A cell counts as relaxed if no force is over 0.15 eV/Å. A learned potential proposes how the ions follow a strain or a field, and directions in which it slides are pinned. That can leave one cell's modulus a fifth too high. The moduli are Voigt's averages, an upper bound. Neighbours are counted within 1.32 times the cation's usual distance to its three nearest anions, and their means are over the cations. The mean bond length averages each kind of bond's median. The formation energy is from the elements' crystals and molecules, whose runs had their own cutoff and k-meshes, with no correction. The electrons' responses are plain r²SCAN's. The spectrum is of independent electrons on a finer mesh, with the empty bands raised by HSE06's shift. Tauc's line is fitted where α is 30,000 to 200,000 per cm, and no gap is given where it ends well below the cells' lowest transitions. The index is at 633 nm, from ε∞ in a finite field, with that spectrum's dispersion.", "check_against_measurements": {"summary": "Against measurements on dense films and bulk glasses of oxides and oxynitrides, this method's mean error, and its root-mean-square error in a change, were: density 1% low and 5% (45 cases); Young's modulus 18% low and 21% (29 cases); index 1% high and 3% (34 cases); dielectric constant κ 3% low and 37% (76 cases); Tauc gap 13% low and 23% (31 cases, and 1 with no value). Over amorphous materials of all sorts, they were 1% high and 2% for 50 bond lengths, and 1% high and 13% for 53 coordination numbers. No formation energy or thermal conductivity was compared.", "properties": {"density": {"bar": "met", "least_change_taken_as_resolved": "12%"}, "Young's modulus": {"bar": "missed, with an error in a change of 21% (23% among films), against a bar of 11% and 64% for predicting no change", "least_change_taken_as_resolved": "26%"}, "refractive index": {"bar": "missed, with an error in a change of 4.1% among films, against a bar of 3.5% and 19% for predicting no change", "least_change_taken_as_resolved": "7%"}, "dielectric constant κ": {"bar": "missed, with an error in a change of 37% (45% among films), against a bar of 15% and 90% for predicting no change", "least_change_taken_as_resolved": "57%"}, "mean bond length": {"bar": "missed, with an error in a change of 2.7% among films, against a bar of 2% and 22% for predicting no change", "least_change_taken_as_resolved": "4%"}, "mean coordination number": {"bar": "missed, with an error in a change of 13% (15% among films), against a bar of 10% and 69% for predicting no change", "least_change_taken_as_resolved": "17%"}}}, "density_g_per_cm3": {"mean": 5.096, "standard_error": 0.042, "cells": 6}, "youngs_modulus_gpa": {"mean": 119.3, "standard_error": 3.823, "cells": 6}, "refractive_index": {"mean": 1.864, "standard_error": 0.007, "cells": 4}, "static_dielectric_constant": {"mean": 10.631, "standard_error": 0.25, "cells": 4}, "mean_coordination": {"mean": 4.774, "standard_error": 0.04, "cells": 6}, "mean_bond_length_angstrom": {"mean": 1.902, "standard_error": 0.004, "cells": 6}, "formation_energy_ev_per_atom": {"mean": -2.089, "standard_error": 0.007, "cells": 6}, "reuss_lower_bound_on_youngs_modulus_gpa": 113.466, "neighbours": {"Ga": {"O": {"number": 4.671, "median_distance_angstrom": 1.9}}, "O": {"Ga": {"number": 1.848, "median_distance_angstrom": 1.9}, "Si": {"number": 0.363, "median_distance_angstrom": 1.632}, "Sn": {"number": 0.648, "median_distance_angstrom": 2.06}}, "Si": {"O": {"number": 4.061, "median_distance_angstrom": 1.632}}, "Sn": {"O": {"number": 5.69, "median_distance_angstrom": 2.06}}}, "notes_on_the_results": {"remarks": ["HSE06's highest filled and lowest empty levels at Γ, which may be a defect's, lie 3.37, 3.63, 3.23, 3.23 eV apart in the cells. It puts the six levels on each side of the gap 1.21 eV further apart, on average, than r²SCAN does.", "No Tauc gap is given, since the fitted line ends below the cells' lowest transitions.", "The cells' own indices are 1.867, 1.873, 1.872, 1.845, and those cells' mean density is 5.094 g/cm³."]}, "run_times": ["melt and quench on the learned potential PET-MAD-S 1.6 (with VASP's single points, to correct its pressure), 6 runs (96 to 104 atoms): 2,613 to 4,400 s each on 16 vCPUs (AMD EPYC, Intel Xeon).", "r²SCAN+rVV10 relaxation in VASP, 6 runs (96 to 104 atoms): 520 to 2,555 s each on 16 vCPUs (AMD EPYC, Intel Xeon).", "r²SCAN response to a field in VASP, 4 runs (96 to 104 atoms): 1,334 to 3,809 s each on 16 vCPUs (AMD EPYC, Intel Xeon).", "r²SCAN+rVV10 force constants in VASP, 4 runs (96 to 104 atoms): 1,231 to 2,002 s each on 16 vCPUs (AMD EPYC, Intel Xeon).", "r²SCAN+rVV10 elastic constants in VASP, 6 runs (96 to 104 atoms): 2,295 to 3,691 s each on 16 vCPUs (AMD EPYC, Intel Xeon).", "HSE06 levels in VASP, 4 runs (96 to 104 atoms): 237 to 389 s each on 16 vCPUs (AMD EPYC, Intel Xeon).", "r²SCAN optical spectrum in VASP, 4 runs (96 to 104 atoms): 1,483 to 2,828 s each on 16 vCPUs (AMD EPYC, Intel Xeon)."]}